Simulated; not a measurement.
{"material": "amorphous SiO₂/largely crystalline HfO₂ with an oxide layer of 50% Ba and 50% Tl, at 10.9×10¹⁴ cations/cm²", "family": "thinner and thicker dipole layers between amorphous silica and largely crystalline hafnia", "design": {"dopant": "Tl", "codopant": "Ba", "share": 50, "cations": 12}, "added_cations_1e14_per_cm2": {"Ba": 5.44, "Tl": 5.44}, "method": "Learned potentials made this structure. NEP89 quenched the two films, and PET-MAD relaxed them, and then, with every mass set to 25 u, melted the middle of the stack at 5000 K, held it at 3200 K for 4.5 ps, cooled it to 1400 K in 9 ps and then to 100 K, and relaxed it. r²SCAN at 500 eV (PAW, Γ point, dipole correction) then relaxed it for up to 12 steps, towards 0.12 eV/Å. Atoms tagged 0 stayed where the potentials put them, and those tagged 2 moved as one body. The undoped stacks' and crystalline oxides' values were calculated beforehand in the DFT code, with the same PAW files. A threshold shift is the vacuum step of a blank, which is the same stack with a layer of HfO₂, less this stack's. The blank's layer has as many cations as this one. What HSE06 adds to the blank is taken from a blank with eight. No cell was tested for whether bonds still join the silica to the hafnia.", "check_against_measurements": "At this dose the method failed its check. With La, Al and Y, mean shifts from the blank were 0.37 V off, where predicting no shift gives 0.29, though the three came out in the measured order. From the stack with no layer, which wasn't the check's zero, they were 0.20 V off. The measured values were interpolated or scaled from other doses, and the other elements and quantities are unchecked at this one. No measured shift was compared for Ba. No measured shift was compared for Tl.", "limits": "There is no silicon channel, gate metal or fixed charge, and the layer was put at the interface by hand. The potentials have no explicit long-range electrostatics. PET-MAD's energies favour large dipoles more than r²SCAN's do, so it probably exaggerates differences between layers. The slab's free faces can set its gap. The melt's height is fixed by an assumed volume for each oxide, which the added thickness mostly repeats.", "note": "This is one small glass. Its step scatters from glass to glass by 0.6 to 1.2 V, depending on the layer, so only the mean of many is a prediction. A state's shares are as the DFT code divides it among the atoms, and another division would give other shares.", "zero_of_the_shifts": "The blank only adds HfO₂ to HfO₂, which should shift nothing, yet its vacuum step lies 0.41 ± 0.05 V from that of the stack with no layer, for an unknown cause. So the zero of these shifts is unsure by about that much, and those from the blank were mostly more negative than the measured ones.", "threshold_shift_of_all_cells_V": {"mean": -1.543, "standard_error": 0.081, "cells": 124, "mean_from_the_stack_with_no_layer": -1.138}, "r2SCAN": {"vacuum_step_hafnia_less_silica_eV": -0.373, "slab_gap_eV": 3.064, "highest_filled_state_shares": {"Si": 0.0, "O": 0.61, "Hf": 0.02, "Ba": 0.02, "Tl": 0.35}, "lowest_empty_state_shares": {"Si": 0.01, "O": 0.28, "Hf": 0.01, "Ba": 0.13, "Tl": 0.58}, "threshold_shift_V": -0.332, "largest_force_left_eV_per_angstrom": 0.119, "dopants": {"Ba": {"effective_coordination_number": 4.71, "oxygen_bond_angstrom": 2.683, "share_of_its_oxygens_on_Si": 0.58, "share_of_its_oxygens_on_Hf": 0.38}, "Tl": {"effective_coordination_number": 2.73, "oxygen_bond_angstrom": 2.453, "share_of_its_oxygens_on_Si": 0.14, "share_of_its_oxygens_on_Hf": 0.79}}, "Si_O_Si_bridges": 46, "oxygens_on_one_Si": 5, "O_O_bonds": 0}, "structure_from_the_learned_potentials": {"cell_angstrom": [10.5, 10.5, 31.0], "elements": "Si Si O O Si O Si O O O O O Si O O O Si O O O O Si O O Si O O O O O Si O O O O O O Si O O Si O O O Si O O O O O O Si O Si O O O Si O Si Si O Si Si Si Si Si O Si O Si O O O O Hf O Hf O O Hf O O Hf Hf Hf O Hf Hf O Hf O O O O O O O O Hf Hf O O O Hf Hf O Hf O O O O O Hf O O Hf Hf O O O Hf O O O O O Hf O O O Hf Hf O O O O Hf Hf Hf O O O O Ba Ba Ba Ba O O Tl Tl Tl O O O Tl Tl Ba O Tl Ba O O O", "tags": "111011001010100101001111001110011000111011100111001000000111101000000110222122221111121121111222212122212212221121122211112111211122212211212121111111111111111111111", "positions_angstrom": [[9.823, 7.559, 11.661], [9.95, 4.605, 11.448], [9.365, 7.672, 10.087], [8.092, 8.083, 7.824], [0.129, 2.535, 9.146], [0.243, 8.936, 11.868], [3.524, 4.917, 7.85], [3.116, 3.634, 6.905], [3.307, 7.037, 13.905], [4.098, 6.416, 5.358], [4.322, 3.132, 11.576], [0.769, 2.7, 5.929], [10.497, 2.143, 13.487], [2.774, 8.664, 6.328], [2.64, 6.227, 7.491], [7.736, 1.384, 9.661], [5.498, 5.743, 5.99], [0.074, 3.802, 10.184], [1.29, 6.825, 5.402], [4.812, 10.078, 5.922], [4.19, 8.588, 10.335], [4.456, 4.564, 10.713], [5.523, 5.465, 13.859], [3.946, 0.518, 11.044], [6.309, 0.128, 6.116], [5.06, 5.32, 7.497], [5.351, 7.944, 12.548], [4.075, 5.748, 11.72], [3.476, 4.573, 9.434], [6.863, 2.955, 7.559], [2.055, 2.389, 6.885], [5.226, 1.997, 9.407], [9.099, 1.669, 14.107], [10.346, 6.828, 7.743], [1.585, 2.335, 8.443], [8.13, 5.674, 8.837], [0.67, 0.988, 12.444], [7.497, 0.423, 10.944], [6.378, 1.396, 11.792], [6.619, 6.899, 5.934], [0.206, 0.038, 11.148], [10.38, 1.131, 9.911], [6.505, 6.99, 10.416], [3.594, 10.123, 8.357], [2.75, 7.057, 6.097], [8.314, 4.904, 11.296], [6.019, 4.512, 10.252], [6.608, 9.577, 10.748], [6.418, 1.572, 5.357], [9.166, 7.465, 5.502], [8.906, 0.061, 11.585], [3.431, 10.082, 6.751], [10.021, 4.987, 5.992], [7.791, 7.989, 6.217], [2.642, 0.963, 6.387], [6.151, 4.342, 5.383], [6.517, 0.387, 7.701], [4.62, 6.547, 13.112], [1.757, 10.023, 10.388], [3.294, 9.928, 9.939], [4.971, 1.754, 10.982], [9.66, 3.036, 7.912], [7.255, 5.555, 10.208], [9.029, 7.041, 8.664], [10.364, 6.546, 6.132], [6.956, 3.012, 5.926], [6.589, 1.735, 8.587], [8.534, 3.008, 5.53], [9.867, 3.431, 6.337], [0.142, 6.073, 11.688], [5.679, 8.265, 10.981], [7.341, 9.453, 5.664], [6.009, 7.389, 25.637], [8.401, 9.138, 23.63], [3.202, 0.388, 25.584], [5.615, 3.938, 20.323], [5.68, 2.139, 23.826], [9.818, 0.385, 24.115], [6.008, 0.39, 25.637], [3.152, 9.14, 23.628], [0.371, 7.288, 20.094], [5.35, 0.502, 18.004], [9.414, 2.543, 19.805], [2.812, 2.15, 21.436], [0.383, 3.961, 20.327], [7.153, 9.138, 25.214], [1.759, 3.909, 21.844], [8.353, 2.247, 21.472], [4.567, 7.389, 24.11], [4.234, 2.207, 19.998], [2.972, 9.168, 21.554], [7.092, 7.36, 21.73], [1.854, 0.297, 21.272], [5.68, 5.638, 23.825], [3.151, 2.14, 23.628], [0.76, 0.386, 25.64], [3.151, 5.642, 23.628], [5.807, 7.532, 18.256], [8.45, 3.89, 25.589], [8.229, 5.655, 21.48], [1.905, 5.636, 25.215], [6.009, 3.89, 25.639], [0.43, 9.138, 23.827], [5.15, 2.129, 15.026], [7.154, 5.638, 25.215], [1.904, 2.137, 25.215], [9.572, 5.63, 19.916], [7.154, 2.138, 25.216], [0.759, 3.887, 25.643], [3.2, 3.889, 25.583], [9.622, 7.332, 21.986], [4.317, 7.392, 21.981], [8.401, 2.14, 23.631], [5.627, 7.385, 20.28], [4.341, 5.662, 20.037], [3.201, 7.389, 25.586], [9.817, 7.386, 24.115], [4.568, 3.89, 24.111], [4.378, 0.371, 21.934], [9.615, 3.925, 21.991], [7.101, 3.91, 21.723], [2.939, 5.648, 21.487], [0.429, 5.637, 23.828], [1.339, 8.334, 18.753], [1.643, 2.51, 19.722], [9.457, 8.799, 19.877], [0.428, 2.137, 23.83], [5.315, 0.365, 20.022], [4.279, 3.905, 21.956], [5.818, 3.71, 18.313], [0.761, 7.387, 25.64], [1.906, 9.136, 25.214], [9.817, 3.886, 24.116], [4.127, 9.065, 19.913], [8.45, 7.389, 25.59], [8.45, 0.387, 25.588], [6.715, 9.424, 20.346], [8.362, 9.004, 21.494], [4.568, 0.39, 24.112], [5.043, 0.414, 16.01], [5.679, 9.14, 23.824], [9.163, 0.392, 21.896], [8.401, 5.641, 23.63], [6.836, 5.652, 19.959], [3.325, 7.69, 17.388], [8.569, 9.571, 14.148], [2.768, 9.558, 13.332], [3.271, 3.866, 14.332], [6.765, 1.77, 20.34], [1.849, 5.252, 15.97], [0.927, 6.868, 14.803], [7.541, 9.024, 17.653], [3.607, 2.917, 17.781], [1.797, 7.508, 21.531], [8.693, 7.528, 12.749], [6.466, 9.786, 15.432], [7.103, 5.603, 17.492], [0.44, 3.616, 16.648], [0.388, 0.322, 19.076], [1.612, 5.557, 19.863], [7.591, 2.168, 17.812], [7.096, 3.387, 13.766], [10.115, 3.608, 12.718], [1.166, 2.458, 14.534], [3.398, 9.918, 15.71]]}, "structure_after_r2SCAN": {"cell_angstrom": [10.5, 10.5, 31.0], "elements": "Si Si O O Si O Si O O O O O Si O O O Si O O O O Si O O Si O O O O O Si O O O O O O Si O O Si O O O Si O O O O O O Si O Si O O O Si O Si Si O Si Si Si Si Si O Si O Si O O O O Hf O Hf O O Hf O O Hf Hf Hf O Hf Hf O Hf O O O O O O O O Hf Hf O O O Hf Hf O Hf O O O O O Hf O O Hf Hf O O O Hf O O O O O Hf O O O Hf Hf O O O O Hf Hf Hf O O O O Ba Ba Ba Ba O O Tl Tl Tl O O O Tl Tl Ba O Tl Ba O O O", "tags": "111011001010100101001111001110011000111011100111001000000111101000000110222122221111121121111222212122212212221121122211112111211122212211212121111111111111111111111", "positions_angstrom": [[9.832, 7.571, 11.646], [9.953, 4.616, 11.441], [9.395, 7.69, 10.067], [8.092, 8.083, 7.824], [0.132, 2.545, 9.15], [0.248, 8.946, 11.867], [3.524, 4.917, 7.85], [3.116, 3.634, 6.905], [3.318, 7.009, 13.886], [4.098, 6.416, 5.358], [4.323, 3.128, 11.564], [0.769, 2.7, 5.929], [10.525, 2.156, 13.474], [2.774, 8.664, 6.328], [2.64, 6.227, 7.491], [7.741, 1.392, 9.656], [5.498, 5.743, 5.99], [0.083, 3.826, 10.168], [1.29, 6.825, 5.402], [4.812, 10.078, 5.922], [4.202, 8.591, 10.321], [4.464, 4.557, 10.708], [5.553, 5.464, 13.831], [3.949, 0.514, 11.044], [6.309, 0.128, 6.116], [5.06, 5.32, 7.497], [5.35, 7.95, 12.536], [4.09, 5.751, 11.701], [3.477, 4.57, 9.43], [6.863, 2.955, 7.559], [2.055, 2.389, 6.885], [5.225, 1.99, 9.404], [9.131, 1.657, 14.079], [10.346, 6.828, 7.743], [1.585, 2.335, 8.443], [8.13, 5.674, 8.837], [0.698, 1.002, 12.434], [7.506, 0.426, 10.94], [6.385, 1.397, 11.782], [6.619, 6.899, 5.934], [0.215, 0.051, 11.152], [10.386, 1.144, 9.914], [6.51, 6.994, 10.404], [3.594, 10.123, 8.357], [2.75, 7.057, 6.097], [8.319, 4.903, 11.289], [6.022, 4.511, 10.239], [6.614, 9.584, 10.732], [6.418, 1.572, 5.357], [9.166, 7.465, 5.502], [8.918, 0.069, 11.573], [3.431, 10.082, 6.751], [10.021, 4.987, 5.992], [7.791, 7.989, 6.217], [2.642, 0.963, 6.387], [6.151, 4.342, 5.383], [6.517, 0.387, 7.701], [4.638, 6.541, 13.097], [1.756, 10.024, 10.374], [3.295, 9.925, 9.94], [4.974, 1.749, 10.983], [9.66, 3.036, 7.912], [7.256, 5.556, 10.21], [9.029, 7.041, 8.664], [10.364, 6.546, 6.132], [6.956, 3.012, 5.926], [6.589, 1.735, 8.587], [8.534, 3.008, 5.53], [9.867, 3.431, 6.337], [0.142, 6.084, 11.678], [5.69, 8.27, 10.974], [7.341, 9.453, 5.664], [6.146, 7.444, 25.548], [8.538, 9.193, 23.541], [3.339, 0.443, 25.496], [5.748, 3.994, 20.234], [5.817, 2.194, 23.737], [9.955, 0.44, 24.026], [6.146, 0.444, 25.549], [3.289, 9.195, 23.539], [0.501, 7.328, 20.001], [5.446, 0.548, 17.901], [9.546, 2.607, 19.72], [2.951, 2.202, 21.359], [0.526, 4.009, 20.253], [7.29, 9.193, 25.126], [1.897, 3.964, 21.77], [8.486, 2.297, 21.38], [4.704, 7.444, 24.022], [4.375, 2.259, 19.916], [3.119, 9.221, 21.473], [7.231, 7.414, 21.646], [1.996, 0.345, 21.195], [5.817, 5.693, 23.736], [3.288, 2.195, 23.539], [0.897, 0.44, 25.552], [3.288, 5.697, 23.54], [5.981, 7.586, 18.177], [8.587, 3.945, 25.5], [8.37, 5.706, 21.396], [2.042, 5.691, 25.127], [6.146, 3.945, 25.55], [0.567, 9.192, 23.739], [5.13, 2.111, 14.906], [7.291, 5.693, 25.127], [2.042, 2.192, 25.126], [9.702, 5.671, 19.819], [7.291, 2.193, 25.127], [0.896, 3.942, 25.554], [3.337, 3.944, 25.495], [9.762, 7.385, 21.889], [4.456, 7.447, 21.892], [8.538, 2.195, 23.542], [5.771, 7.451, 20.205], [4.472, 5.729, 19.937], [3.338, 7.444, 25.498], [9.954, 7.441, 24.027], [4.705, 3.945, 24.022], [4.516, 0.42, 21.84], [9.751, 3.974, 21.905], [7.236, 3.957, 21.62], [3.077, 5.707, 21.4], [0.566, 5.692, 23.74], [1.458, 8.37, 18.654], [1.784, 2.555, 19.654], [9.564, 8.825, 19.777], [0.566, 2.192, 23.742], [5.442, 0.415, 19.925], [4.419, 3.969, 21.858], [5.937, 3.784, 18.208], [0.898, 7.442, 25.551], [2.043, 9.19, 25.126], [9.954, 3.941, 24.028], [4.267, 9.109, 19.82], [8.587, 7.444, 25.501], [8.587, 0.442, 25.499], [6.851, 9.484, 20.263], [8.494, 9.057, 21.407], [4.706, 0.445, 24.024], [5.084, 0.417, 15.931], [5.816, 9.194, 23.736], [9.304, 0.442, 21.788], [8.538, 5.696, 23.542], [6.975, 5.709, 19.878], [3.46, 7.62, 17.352], [8.637, 9.556, 14.149], [2.81, 9.504, 13.3], [3.29, 3.914, 14.327], [6.913, 1.806, 20.228], [1.917, 5.325, 16.002], [0.95, 6.922, 14.897], [7.664, 9.092, 17.601], [3.715, 2.988, 17.72], [1.936, 7.573, 21.427], [8.664, 7.544, 12.692], [6.514, 9.824, 15.322], [7.318, 5.66, 17.474], [0.505, 3.646, 16.648], [0.511, 0.36, 19.038], [1.75, 5.606, 19.783], [7.721, 2.226, 17.742], [7.128, 3.353, 13.789], [10.127, 3.611, 12.698], [1.183, 2.494, 14.522], [3.475, 9.858, 15.654]]}, "run_times": ["melt and quench of 2 cells with the learned potential PET-MAD, 64 runs (165 atoms): 3,746 to 5,618 s each on 4 vCPUs (AMD EPYC).", "r²SCAN relaxation, 124 runs (165 atoms): 135 to 843 s each on 16 vCPUs (AMD EPYC, Intel Xeon).", "HSE06 single point, 4 runs (165 atoms): 507 to 550 s each on 16 vCPUs (AMD EPYC)."]}